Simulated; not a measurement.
{"formula": "GaTe0.25Se0.75", "space_group": "P6_3/mmc", "property": "random alloy", "of": {"alloy": "GaTe1-xSex", "x": 0.75}, "method": {"name": "r²SCAN+rVV10 on a special quasirandom cell of 88 atoms, at 0 K and without the entropy of mixing; the gap is HSE06's without spin–orbit coupling, self-consistent on one k-point, plus what a dense mesh adds in the end members, and with degenerate band edges averaged", "program": "The DFT code, and icet 4.0 for the arrangement", "known_error": "In our tests on 150 semiconductors to which it gave 1 to 4 eV, HSE06 missed the measured gap by 0.3 eV on average, and was up to about 1 eV too narrow in ionic ones; in 15 alloys, mostly of tetrahedral semiconductors, its bowing was 0.2 eV off on average."}, "notes": ["The distances are means over each shared site's 3 nearest atoms.", "The formation energy is relative to α-Ga, trigonal Se and trigonal Te."], "caution": "Some of these results are doubtful; see the notes after them.", "values": {"band_gap_eV": 1.68, "band_gap_with_spin_orbit_eV": 1.63, "gap_type": null, "valence_top_at": "Γ", "conduction_bottom_at": "M", "least_direct_gap_eV": 1.7, "gaps_to_the_conduction_edge_at_other_points_eV": {"K": 2.0}, "bowing_at_this_x_eV": 0.06, "end_members_gaps_in_this_structure_eV": {"GaTe": 0.89, "GaSe": 1.88}, "mixing_energy_meV_per_atom": 11.5, "interaction_parameter_eV_per_shared_site": 0.122, "formation_energy_eV_per_atom": -0.599, "density_g_per_cm3": 5.1, "volume_Å3_per_atom": 26.17, "volume_above_vegards_law_percent": 0.8, "mean_nearest_neighbour_distances_Å": {"Ga–Te": 2.63, "Ga–Se": 2.47}}, "structure": {"cell": {"a": 3.831, "c": 16.467}, "sites": [["Ga", "4f", "1/3", "2/3", 0.1762], [{"Te": 0.25, "Se": 0.75}, "4f", "1/3", "2/3", 0.6043]], "relaxed_in": "r²SCAN+rVV10", "starting_structure": "one between the relaxed GaTe and GaSe, both begun in the structure of GaTe, which is a calculated one from the Materials Project"}, "ground_state": {"method": "r²SCAN+rVV10", "program": "dft", "energy_above_hull_meV_per_atom": 13}, "notes_on_the_results": {"notes": ["The direct and indirect gaps are too close to tell which is the smaller.", "The gap with spin–orbit coupling is HSE06's, less the 0.05 eV that the coupling takes from r²SCAN+rVV10's gap in this cell.", "The bowing is of the gap from Γ to M, which is 0.89 eV in GaTe and 1.96 in GaSe.", "The structure is the supercell's average, in GaTe's symmetry, and the atoms lie up to 0.17 Å from its sites. A learned potential took the relaxation's first steps, and DFT finished it."]}, "run_times": {"this_property": ["r²SCAN+rVV10 single point, 2 runs (8 atoms, 72 k-points): 8 s and 11 s (spin-polarised) on 4 vCPUs (AMD EPYC).", "r²SCAN+rVV10 relaxation (8 atoms, 98 k-points, 7 steps): 13 s on 4 vCPUs (AMD EPYC).", "r²SCAN+rVV10 relaxation (8 atoms, 243 k-points, 5 steps): 6 s on 16 vCPUs (AMD EPYC).", "r²SCAN+rVV10 single point with band energies (8 atoms, 128 k-points, bands at 79 k-points): 7 s on 16 vCPUs (AMD EPYC).", "r²SCAN+rVV10 single point with band energies, 2 runs (8 atoms, 128 k-points): 10 s (bands at 10 k-points) and 12 s (bands at 18 k-points) on 4 vCPUs (AMD EPYC).", "r²SCAN+rVV10+SOC single point with band energies (8 atoms, 72 k-points, bands at 9 k-points): 7 s on 16 vCPUs (AMD EPYC).", "The learned potential PET-MAD, first guess at the structure, which DFT may not use (8 atoms): 16 s on 4 vCPUs (AMD EPYC).", "r²SCAN+rVV10 single point, 3 runs (8 atoms): from 10 s (72 k-points, spin-polarised) to 13 s (88 k-points) on 4 vCPUs (AMD EPYC), summing to 34 s.", "r²SCAN+rVV10 relaxation (8 atoms, 72 k-points, 7 steps): 13 s on 4 vCPUs (AMD EPYC).", "r²SCAN+rVV10 relaxation, 2 runs: 7 s (8 atoms, 300 k-points, 5 steps) and 2.9 min (88 atoms, 2×2×2 k-mesh, 6 steps) on 16 vCPUs (AMD EPYC).", "r²SCAN+rVV10 single point with band energies, 4 runs (8 atoms): from 5 s (72 k-points, bands at 8 k-points) to 12 s (72 k-points, bands at 56 k-points) on 4 vCPUs (AMD EPYC), summing to 29 s.", "r²SCAN+rVV10 single point with band energies (88 atoms, 1 k-point, bands at 5 k-points): 42 s on 16 vCPUs (AMD EPYC).", "The learned potential PET-MAD, relaxations of the shaken end members, with the choice of their supercell (88 atoms): 45 s on 4 vCPUs (AMD EPYC).", "HSE06 single point with band energies, 4 runs (8 atoms, bands at 3 k-points): from 19 s (98 k-points) to 29 s (11 k-points) on 16 vCPUs (AMD EPYC), summing to 98 s.", "icet and the learned potential PET-MAD, search for a special quasirandom structure, and its relaxation to start DFT from (88 atoms): 65 s on 4 vCPUs (AMD EPYC).", "r²SCAN+rVV10+SOC single point with band energies, 2 runs (8 atoms, 11 k-points, bands at 3 k-points): 12 to 14 s each on 4 vCPUs (AMD EPYC).", "r²SCAN+rVV10+SOC single point with band energies (88 atoms, 1 k-point, bands at 2 k-points): 1.8 min on 16 vCPUs (AMD EPYC).", "HSE06 single point with unfolded bands (88 atoms, 1 k-point, bands at 3 k-points): 35 min on 32 vCPUs (AMD EPYC).", "Together these used 21 vCPU-hours.", "Of these, the runs added for a random alloy's supercell (methods run: r²SCAN+rVV10, a learned potential, HSE06, r²SCAN+rVV10+SOC) used 21 vCPU-hours.", "A calculation may also rest on runs that weren't added for it.", "Its runs, timed or not, include those on its pure end members."]}}